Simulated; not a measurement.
{"formula": "Tl2Pb(SeO4)2", "space_group": "R-3m", "property": "orbital make-up of the electronic states", "method": {"name": "r²SCAN+rVV10, with Löwdin's projections of the states", "program": "our DFT code", "known_error": "In our tests on 61 crystals, our DFT code and VASP agreed within 0.05 eV on a centre and 1 point on a share nine times in ten, but another choice of orbitals often changes a share by 10 to 60% of itself, and typically moves a centre by 0.1 eV, or by 0.3 for an early metal's d and 0.7 for a metal's p."}, "notes": ["Our DFT code projects the states on free atoms' orbitals, made orthogonal by Löwdin's method, and our own script averages over energy, so counts and shares are approximate.", "A shell's centre is the mean energy of the middle 80% of its filled states, over all its element's atoms, and its marks are the means around their 10% and 90% points. Its count includes its share of the bonds, so a formally empty shell has one too.", "What a shell has below the lowest energy that is counted, as in the 2s bands of N, O and F, is left out, so its count can be short.", "Energies are from the valence-band top, and states are counted down to −12 eV, or −17 for Tl 6s and Pb 6s. A shell may have gaps between its marks, so its centre is a mean and needn't be a level. Weight in a distant band can pull a mark far out, and the centre too.", "The shares of the highest filled and the lowest empty state are means over any states that are degenerate with them. Those within 0.3 eV can differ, since a flatter band nearby can outweigh that state.", "The rest of the states lies in shells that aren't named, such as most elements' outer s, or in no orbital, as between the atoms.", "These states are calculated without spin–orbit coupling, which would split Pb 6p, Se 4p and Tl 6p.", "The remaining notes are on the crystal's structure and ground state.", "The gap in r²SCAN+rVV10 is typically 20 to 30% too narrow, by our tests.", "With spin–orbit coupling a gap in r²SCAN+rVV10 is usually too narrow, so it needn't be nearer the real one than the gap without."], "values": {"filled_shells": {"Tl 6s": {"electrons_per_atom": 1.8, "centre_eV": -2.03, "lower_mark_eV": -4.9, "upper_mark_eV": -0.3}, "Tl 6p": {"electrons_per_atom": 0.6, "centre_eV": -3.45, "lower_mark_eV": -7.4, "upper_mark_eV": -1.3}, "Pb 6s": {"electrons_per_atom": 1.9, "centre_eV": -5.17, "lower_mark_eV": -7.0, "upper_mark_eV": -0.5}, "Pb 6p": {"electrons_per_atom": 0.8, "centre_eV": -3.3, "lower_mark_eV": -7.0, "upper_mark_eV": -1.9}, "Se 4p": {"electrons_per_atom": 1.4, "centre_eV": -5.6, "lower_mark_eV": -6.2, "upper_mark_eV": -4.2}, "O 2p": {"electrons_per_atom": 4.8, "centre_eV": -2.55, "lower_mark_eV": -6.2, "upper_mark_eV": -0.8}}, "shares_within_0.3_eV_of_the_valence_band_top_percent": {"O 2p": 65, "Tl 6s": 23, "Pb 6s": 10, "the rest": 2}, "shares_within_0.3_eV_of_the_conduction_band_bottom_percent": {"Tl 6p": 31, "Pb 6p": 23, "O 2p": 19, "Tl 6s": 2, "Se 4p": 2, "Pb 6s": 1, "the rest": 22}, "shares_of_the_highest_filled_state_percent": {"O 2p": 67, "Tl 6s": 20, "Pb 6s": 11, "the rest": 1}, "shares_of_the_lowest_empty_state_percent": {"O 2p": 27, "Tl 6p": 19, "Pb 6p": 15, "Se 4p": 3, "Tl 6s": 1, "Pb 6s": 1, "the rest": 34}}, "structure": {"cell": {"a": 5.724, "c": 21.971}, "sites": [["Tl", "6c", 0, 0, 0.2002], ["Pb", "3a", 0, 0, 0], ["Se", "6c", 0, 0, 0.3965], ["O", "6c", 0, 0, 0.3218], ["O", "18h", 0.157, 0.843, 0.5779]], "relaxed_in": "r²SCAN+rVV10", "starting_structure": "a calculated one from the Materials Cloud three-dimensional crystals database, as copied in the data set Massive Atomic Diversity"}, "ground_state": {"method": "r²SCAN+rVV10", "program": "our DFT code", "energy_above_hull_meV_per_atom": 0, "magnetic_order": "none"}, "run_times": {"this_property": ["Our DFT code, r²SCAN+rVV10 single point with density of states (13 atoms, 5×5×5 k-mesh, 12×12×12 k-mesh for the density of states): 18 s on 16 vCPUs (AMD EPYC)."]}}